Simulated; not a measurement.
{"formula": "Cs2TlCd2F7", "space_group": "I4/mmm", "property": "Bader charges", "method": {"name": "r²SCAN, with Bader's analysis of the density", "program": "our DFT code", "known_error": "In our tests on over 100 crystals, our DFT code's and VASP's mean charges of an element differed by 0.01 e in the median, and by about 0.3 e at most, in perchlorates, where our DFT code's match a calculation with all the electrons."}, "notes": ["A Bader charge is not an oxidation state: in a salt it's usually smaller, and in an alloy it also counts how the atoms share the space.", "Our own script averages the atoms' charges, and gives any maximum of the density on a bond between two like atoms of a non-metal or metalloid to those atoms.", "The values leave out spin–orbit coupling.", "The remaining notes are on the crystal's structure and ground state.", "Without spin–orbit coupling, the gap in r²SCAN of a halide of Tl or Pb is typically about 10% too narrow."], "structure": {"cell": {"a": 4.451, "c": 23.469}, "sites": [["Cs", "4e", 0, 0, 0.1845], ["Tl", "2a", 0, 0, 0], ["Cd", "4e", 0, 0, 0.4062], ["F", "2b", 0, 0, 0.5], ["F", "4e", 0, 0, 0.3119], ["F", "8g", 0, 0.5, 0.0914]], "relaxed_in": "r²SCAN", "starting_structure": "a calculated one from the Alexandria database"}, "values": {"mean_charges_e": {"Cs": 0.91, "Tl": 0.89, "Cd": 1.48, "F": -0.81}, "mean_basin_volumes_Å3": {"Cs": 34.6, "Tl": 28.5, "Cd": 13.6, "F": 15.2}}, "ground_state": {"method": "r²SCAN", "program": "our DFT code", "energy_above_hull_meV_per_atom": 26, "magnetic_order": "none"}, "run_times": {"this_property": ["Our DFT code, r²SCAN single point with Bader charges (12 atoms, 243 k-points): 25 s on 4 vCPUs (Intel Xeon)."]}}